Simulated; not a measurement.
{"formula": "Pu(HSO4)2(SO4)", "space_group": "P-1", "property": "relaxed structure and formation energy", "method": {"name": "r²SCAN+U (U = 1 eV on Pu)", "program": "dft", "known_error": "On 18 oxides and halides of Np and Pu in our tests, each left out of the fit of its elements' energies, it missed measured formation enthalpies by 0.04 eV per atom on average, but, partly against estimated enthalpies, it put some halides 0.05 to 0.27 too low."}, "notes": ["The values with spin–orbit coupling rest on a further run, with no atom moved and the spins started along c. All the others leave it out.", "The hull is built from a list of measured and predicted phases of these elements, in the same method. Most of those were relaxed by a learned potential and then loosely by DFT, which in a few left the potential's cell as it was.", "The energies of the metals with a U, and of O₂, F₂ and Cl₂, each have a shift that is fitted to measured formation enthalpies.", "The density takes Pu's mass number as 244.", "A label such as H1 counts that element's sites, in the structure's order.", "The formation energy is relative to Pu's fitted energy, H₂ molecules, orthorhombic S₈ and O₂'s fitted energy.", "Our list of phases has no other structure of this formula, so none was compared.", "The moments on plutonium are the spins alone, without the orbital moment, which opposes the spin and is usually as large or larger. The real moments on plutonium, and their order, may be quite different, or they may vanish.", "Plutonium has no stable isotope, so this crystal is radioactive.", "The formation energy isn't corrected for spin–orbit coupling.", "In our tests on NpO₂ and PuO₂, the gap in r²SCAN+U was 0.9 to 1.4 eV too narrow (against the measured gaps in McCleskey et al., J. Appl. Phys. 113, 013515, 2013).", "r²SCAN+U can choose the wrong magnetic order, or give one to a crystal that really has none."], "caution": "Some of these results are doubtful; see the notes after them.", "structure": {"cell": {"a": 5.678, "b": 8.93, "c": 9.388, "alpha": 64.59, "beta": 87.9, "gamma": 89.4}, "sites": [["Pu", "2i", 0.2429, 0.3231, 0.3266], ["H", "2i", 0.1299, 0.7653, 0.0936], ["H", "2i", 0.4407, 0.1687, 0.7799], ["S", "2i", 0.2499, 0.3964, 0.6898], ["S", "2i", 0.2579, 0.6915, 0.9195], ["S", "2i", 0.2619, 0.8789, 0.4055], ["O", "2i", 0.0117, 0.429, 0.7364], ["O", "2i", 0.0685, 0.7161, 0.8105], ["O", "2i", 0.0613, 0.7664, 0.4881], ["O", "2i", 0.1992, 0.0456, 0.3895], ["O", "2i", 0.2192, 0.8165, 0.9924], ["O", "2i", 0.2746, 0.433, 0.5233], ["O", "2i", 0.258, 0.5248, 0.0441], ["O", "2i", 0.2751, 0.2091, 0.792], ["O", "2i", 0.3091, 0.8782, 0.2523], ["O", "2i", 0.43, 0.4819, 0.7356], ["O", "2i", 0.4821, 0.7466, 0.8318], ["O", "2i", 0.4728, 0.8218, 0.5026]], "relaxed_in": "r²SCAN+U (U = 1 eV on Pu)", "before_relaxation": {"source": "a guess, made by putting other elements into another crystal's structure, and relaxing or resizing it with learned potentials", "space_group": "P-1", "cell": {"a": 5.687, "b": 9.07, "c": 9.614, "alpha": 65.07, "beta": 87.91, "gamma": 88.93}, "sites": [["Pu", "2i", 0.2473, 0.3208, 0.3241], ["H", "2i", 0.1389, 0.7648, 0.0955], ["H", "2i", 0.45, 0.1873, 0.765], ["S", "2i", 0.2488, 0.4066, 0.6807], ["S", "2i", 0.2528, 0.6874, 0.9243], ["S", "2i", 0.2619, 0.8773, 0.4153], ["O", "2i", 0.0153, 0.439, 0.7298], ["O", "2i", 0.0541, 0.7047, 0.8282], ["O", "2i", 0.0665, 0.7723, 0.5076], ["O", "2i", 0.2013, 0.0464, 0.3813], ["O", "2i", 0.2191, 0.814, 0.994], ["O", "2i", 0.2655, 0.4296, 0.5226], ["O", "2i", 0.2703, 0.5284, 0.0492], ["O", "2i", 0.2872, 0.2257, 0.786], ["O", "2i", 0.3012, 0.8548, 0.275], ["O", "2i", 0.4288, 0.4987, 0.7157], ["O", "2i", 0.4689, 0.7431, 0.8304], ["O", "2i", 0.4776, 0.83, 0.5063]]}}, "values": {"formation_energy_eV_per_atom": -1.79, "energy_above_hull_meV_per_atom": 0, "band_gap_eV": 1.35, "gap_is_direct": false, "least_direct_gap_eV": 1.37, "density_g_per_cm3": 4.13, "volume_Å3_per_atom": 11.93, "magnetic_order": "ferromagnetic", "kind_of_order_is_decided_in_this_method": false, "net_moment_μB_per_formula_unit": 4.0, "band_gap_with_spin_orbit_eV": 1.48, "dimensions_of_bonding": 3, "is_polar": false, "nearest_neighbours_Å": {"H–O": 0.98, "S–O": 1.45, "Pu–O": 2.28}, "neighbours": {"Pu": "9 O at 2.28 to 2.49 Å [PuO₉ tricapped trigonal prism]", "H1": "1 O at 0.98 Å, facing 1 O at 1.94 Å (O–H···O 150°)", "H2": "1 O at 1.02 Å, facing 1 O at 1.53 Å (O–H···O 175°)", "S1, S2 and S3": "4 O at 1.45 to 1.55 Å", "O1, O2, O3, O4, O6, O7, O10, O11 and O12": "1 S at 1.45 to 1.48 Å and 1 Pu at 2.28 to 2.49 Å", "O5 and O8": "1 H at 0.98 to 1.02 Å and 1 S at 1.54 to 1.55 Å", "O9": "1 S at 1.46 Å"}, "lowest_mixture_of_other_formulas": [{"formula": "Pu(SO4)2", "space_group": "R3", "share_of_atoms": 0.611, "formation_energy_eV_per_atom": -2.033, "structure_is_by_analogy": true}, {"formula": "H2SO4", "space_group": "C2/c", "share_of_atoms": 0.389, "formation_energy_eV_per_atom": -1.277, "structure_is_from": "the Materials Project"}], "energy_above_that_mixture_meV_per_atom": -51}, "notes_on_the_results": {"notes": ["DFT reaches this structure both by itself and after a learned potential has taken the relaxation's first steps. No distortion of lower symmetry was looked for, except any that an order of spins or orbitals brings, so the crystal may be unstable against one.", "The lowest orders that were compared lie within 1 meV per magnetic atom of each other, so in this method the crystal would order only below about 10 K, if at all, unless other pairs of spins couple more strongly.", "Through its 9 O, Pu shares corners with 9 S. Through its 4 O, each S shares corners with 3 Pu.", "The relaxed crystal is itself among the listed phases, one built by analogy with a form of ThH₂S₃O₁₂.", "The magnetic order is undecided, since the lowest states are too close to rank with confidence.", "Occupations of the f shells' natural orbitals, out of 1 for each spin, with U = 1 eV on Pu: Pu, majority 0.99 × 4, 0.12, 0.11, 0.09 and minority 0.08, 0.07, 0.06, 0.05, 0.04 × 2, 0.03. These 5f orbitals are found without spin–orbit coupling, which would mix them, so the real states are combinations of them.", "The electrons with a U may settle in several states, and this is the lowest that a search found in this cell.", "The band gap is indirect, from a point near k = (0.22, 0.22, 0.03) to a point near k = (0.35, −0.13, 0.32). Both edges of the gap belong to the majority spin. The least direct gap within one spin lies at a point near k = (0.28, 0.24, 0.02). Here k is in the reciprocal axes of the conventional cell."]}, "run_times": {"relaxation_and_ground_state": ["The learned potential PET-OMat, first guess at the structure, which DFT may not use (36 atoms): 14 s on 4 vCPUs (AMD EPYC).", "r²SCAN+U single point, 28 runs (spin-polarised): from 9 s (36 atoms, 12 k-points, light settings) to 7.9 min (72 atoms, 48 k-points) on 16 vCPUs, summing to 56 min.", "r²SCAN+U search for the lowest filling of the orbitals, 3 runs (36 atoms, 8 k-points, spin-polarised, light settings): 2.6 to 11 min each on 4 vCPUs (Intel Xeon), summing to 24 min.", "r²SCAN+U relaxation, 2 runs (36 atoms, spin-polarised): 5.2 min (12 k-points, 9 steps) and 11 min (24 k-points, 13 steps) on 16 vCPUs (Intel Xeon).", "r²SCAN+U single point with band energies, 4 runs (36 atoms, spin-polarised): from 96 s (18 k-points, bands at 21 k-points) to 5.0 min (96 k-points, bands at 107 k-points) on 16 vCPUs (Intel Xeon), summing to 13 min.", "r²SCAN+U+SOC single point with band energies, 2 runs (36 atoms, 18 k-points): 7.2 min (bands at 21 k-points) and 99 min (with a search for the band edges over many further k-points) on 16 vCPUs (Intel Xeon).", "Together these used 53 vCPU-hours."]}}